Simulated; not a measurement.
{"fragment": "Mo(cyclo[CCHCHCHCHCH])", "formula": "MoC6H5", "face": "tetragonal MoSi₂(112)", "about": "Part of a network of reactions for the thermal atomic layer deposition of MoSi2 on itself. The slab was cut from the crystal at rev-vdW-DF2's lattice (a = 3.215, c = 7.867 Å), and is 8.3 Å thick, with its lowest 57% of atoms held and Si outermost. In rev-vdW-DF2 it had the lowest surface energy of 19 endings of 9 low-index faces that aren't polar, each in its smallest cell, at chemical potentials midway between those of the film's equilibria with its two neighbouring solids. In rev-vdW-DF2's tests of this slab with Cl, CO and an adatom, a finer k-mesh than the energies' moved an energy of adsorption by up to 0.02 eV (1.8%), a wider cell (where the site was the same) by 0.03 eV (2.3%), and more held layers by 0.09 eV (7.4%), where the percentages are of those energies' mean size. Its outer atoms shift off their symmetric places, in patterns that lie within 0.02 eV a cell of one another. The film is taken to be this form of the crystal, though it may grow in another, or be amorphous.", "method": "Plane-wave PAW DFT. rev-vdW-DF2 made the structures and vibrations, from starts that learned potentials proposed, and r²SCAN+rVV10, optB88-vdW and RPBE are single points on those structures. optB88-vdW is close kin to rev-vdW-DF2, so their agreement shows little, and RPBE has no dispersion, so it binds large fragments too weakly. A star marks what is adsorbed. Each fragment is alone in its cell on a clean face, where a film that grows is crowded and rough. Energies are electronic, with no zero-point energy unless they say so. The slab is Mo24Si60, with its lowest 48 atoms held, in a cell of 1.24 nm² by 25 Å, with a dipole correction. Its k-mesh is 2×2 shifted for structures and 3×3 for energies, which are extrapolated from a Gaussian smearing of 0.2 eV. Each energy had a search for lower electronic states. rev-vdW-DF2's also tested for a magnet, and the other methods have spin only where it found one. Free molecules and solids were relaxed in rev-vdW-DF2 too, in cells and meshes of their own, and each method has one cutoff for them and the slab. Atoms count as bonded within 1.22 times the sum of their covalent radii plus 0.1 Å, and hollows of different stacking aren't told apart. Wavenumbers are with the slab held still, so by the reduced mass the stretch of a bond to one of its atoms is too low, by up to about half where that atom is much the lighter.", "search": "The learned potential PET-MAD relaxed 112 starts, which were made by docking it at random sites. It then tried 96 changes to the lowest. Another learned potential relaxed 144 more starts. DFT relaxed 2 of the proposed structures.", "known_errors": ["Against 9 binding energies of H, O and small molecules on Ru, Rh and Ir, derived from measurements, the mean absolute error was 0.33 eV (29% of the mean size) in rev-vdW-DF2, 0.49 (43%) in r²SCAN+rVV10, 0.33 (29%) in optB88-vdW and 0.29 (25%) in RPBE. In rev-vdW-DF2, all of them were too strong. RPBE's error is mostly that of NH₃ and two alkanes, which it binds too weakly or not at all. In rev-vdW-DF2, 7 differences between them of over 0.2 eV (0.61 on average) were 25% off, and 100% had the right sign. So rev-vdW-DF2 missed our pass mark (0.2 eV and 25%, with differences under 50% off and 85% right in sign). Trends between faces are barely tested. No measured case had a halogen, a precursor or a large ligand, or was on Mo or a compound.", "In all 26 whole reactions that were checked against tabulated enthalpies (of metal halides, carbonyls and RuO₄), all four methods put the way from the gaseous precursor to the film too far uphill, by a mean 1.6 to 1.9 eV a molecule (47% to 57% of the mean size). Their spread doesn't show this error, and how it's shared among the steps is unknown.", "A random 75 early fragments were searched again, about three times as hard and from another seed. In rev-vdW-DF2 that found a state over 0.1 eV lower (3% of a mean formation energy) in 6 of them, by at most 0.8 eV. The larger ones among them had had about 50 to 65 starts on PET-MAD, where later ones have 112."], "first_starts_that_became_something_else_on_PET-MAD": {"MoH(cyclo[CCCHCHCHCH])*": 1}, "formation_energy_eV": {"reaction": "Mo(solid) + 6 CH4(g) → Mo(cyclo[CCHCHCHCHCH])* + 9.5 H2(g)", "rev-vdW-DF2": 4.83, "r²SCAN+rVV10": 5.5, "optB88-vdW": 4.9, "RPBE": 6.42, "range": "1.59 eV, 29% of their mean size (0.67 eV without RPBE)", "signs": "agree"}, "in_rev-vdW-DF2": {"bonded": "Mo to 2 Mo and 5 Si; C to 1 Si", "bonds_to_the_slab_Å": {"Mo1–Si(s)": [2.55, 2.56, 2.59, 2.6, 2.71], "Mo1–Mo(s)": [3.23, 3.25], "C2–Si(s)": [1.91]}, "own_bonds_Å": {"Mo1–C2": 2.21, "Mo1–C3": 2.3, "C2–C3": 1.45, "Mo1–C5": 2.37, "C3–C5": 1.42, "Mo1–C7": 2.32, "C5–C7": 1.42, "Mo1–C9": 2.34, "C7–C9": 1.43, "Mo1–C11": 2.31, "C2–C11": 1.44, "C9–C11": 1.42}, "bader_charge_e": -0.41, "bader_charges_e": {"Mo1": 0.6, "C2": -0.74, "C3": -0.12, "C5": -0.09, "C7": -0.12, "C9": -0.1, "C11": -0.11}, "work_function_eV": {"clean": 4.58, "with_it": 3.96}, "d_band_centre_of_the_bonded_atoms_when_clean_eV": -0.28, "largest_move_of_a_slab_atom_Å": 0.38, "poses_and_their_eV_above_it_on_the_structures_mesh": [["Mo to 2 Mo and 5 Si; C to 1 Si", 0.0], ["Mo to 2 Mo and 5 Si; C to 1 Si", 1.07]], "structure_Å": "Mo1 0.00 0.00 0.81; C2 -1.78 0.69 1.93; C3 -0.72 1.61 2.28; H4 -0.84 2.66 2.01; C5 0.52 1.17 2.80; H6 1.31 1.90 2.97; C7 0.76 -0.21 2.99; H8 1.73 -0.57 3.33; C9 -0.33 -1.13 2.84; H10 -0.19 -2.19 3.05; C11 -1.58 -0.68 2.35; H12 -2.37 -1.42 2.17; Si(s) 0.03 0.04 -1.75; Mo(s) -0.76 2.45 -1.15; Mo(s) 2.48 -0.73 -1.15; Si(s) 1.64 1.59 -0.33; Si(s) -1.60 -1.55 -0.52; Si(s) -2.45 0.96 0.16; Si(s) 0.87 -2.31 -0.01"}, "run_times": ["a search for a fragment's poses with the learned potential PET-MAD (96 atoms): 1,053 s on 16 vCPUs (AMD EPYC).", "relaxations with a learned potential, and not DFT (96 atoms): 26 s on one shared H100.", "rev-vdW-DF2 relaxation of a slab, 3 runs (84 to 96 atoms): 23 to 195 s each on 16 vCPUs (AMD EPYC).", "rev-vdW-DF2 single point on a slab, with a search for lower electronic states, 3 runs (84 to 96 atoms): 16 to 366 s each on 16 vCPUs (AMD EPYC).", "r²SCAN+rVV10 single point on a slab, with a search for lower electronic states, 2 runs (84 to 96 atoms): 92 to 273 s each on 16 vCPUs (AMD EPYC).", "optB88-vdW single point on a slab, with a search for lower electronic states, 2 runs (84 to 96 atoms): 29 to 47 s each on 16 vCPUs (AMD EPYC).", "RPBE single point on a slab, with a search for lower electronic states, 2 runs (84 to 96 atoms): 35 to 41 s each on 16 vCPUs (AMD EPYC).", "rev-vdW-DF2 force constants of an adsorbate by finite differences in the DFT code, 2 runs (96 atoms): 494 to 654 s each on 16 vCPUs (AMD EPYC)."]}